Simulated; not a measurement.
{"film": "amorphous In–Ga–Zn oxide (In:Ga:Zn = 1:4:1)", "defect": "none", "method": "Plane-wave PAW DFT in VASP 6.6.1, with the potentials In_d, Ga_d_GW, Zn, O and H, at 450 eV, in a periodic amorphous cell of about 72 metal atoms, made self-consistent at the one k-point (¼, ¼, ¼). Each run begins with a rough one in PBEsol, which in a charged cell gives a BRMIX warning, as it starts from neutral atoms. Every run is a single point at a structure that r²SCAN relaxed in our DFT code, in a cell that a learned potential had quenched. r²SCAN and LAK are meta-GGAs, and HSE06 is a screened hybrid. A quadrupole coupling, as NMR sees it, is C_Q = eQV_zz/h, where V_zz is the largest principal value in size of the electric field gradient at the nucleus, with the atoms at rest and no spin. η is that tensor's asymmetry, from 0 to 1, and near 1 the sign of C_Q means little. Q is 2.85783 for ²H, −25.58 for ¹⁷O, 772 for ¹¹⁵In, 107 for ⁷¹Ga and 122 for ⁶⁷Zn, in mb (Pyykkö, Mol. Phys. 116, 1328, 2018), the last good to 8%. The cores are frozen, so their polarisation is left out. Semicore r²SCAN frees the s and p shells under the metals' d shells, with their _sv_GW potentials at 520 eV. In, Ga and Zn count as bonded to O within 2.65, 2.35 and 2.5 Å, and to H within 2.45, 2.2 and 2.25, and H to O within 1.3.", "film's_making": "The film is modelled by 8 cubic, periodic and stoichiometric cells of 174 atoms, with no surface and no hydrogen of their own. A learned potential cooled each from a melt, at 10 K/ps from 1,900 to 700 K, at no pressure. r²SCAN relaxed the cells to zero pressure, though a cube keeps a shear stress of about 1 GPa, and aged them: it put a vacancy (neutral, and +2) or a proton at each O, or a hydride beside each metal atom, relaxed, undid that and relaxed again, and kept any form that was over 0.04 eV lower with no O–O or metal–metal bond. A wider search can still find lower ones. A sputtered or ALD film isn't made so, and its structure may differ.", "known_errors": "Against PySCF's r²SCAN with all electrons in 11 small molecules, the gradients at In, Ga and Zn were on average 10 to 12% too small with the usual potentials, and 2 to 4% with semicore ones, which free the next s and p shells. With either they were about 4% too small at O, and 3% too large at H. In four cells of amorphous InGaZnO₄, semicore potentials raised In's by 10%, Ga's by 9% and Zn's by 4%. No value here is corrected for that. In five defects' cells with the usual potentials, a cutoff of 600 eV or four k-points moved an element's in r²SCAN by under 1% on average. No larger cell was tried, and no second code has repeated a film.", "lab_check": "Against seven measured couplings of Zn, Ga and O in crystalline oxides and hydroxides, r²SCAN's median miss was 20%, which misses our bar of 15%, LAK's 20% and HSE06's 18%. r²SCAN's were 20 to 26% too small at three Ga, 43% at the one Zn, and up to 17% too large at three O. With semicore potentials, which we tried afterwards, its median miss was 18%. We found none at In or H, or in a film.", "series": "Quadrupole couplings: perfect cells of amorphous In–Ga–Zn oxide (In:Ga:Zn = 1:4:1)", "cell": {"name": "cell 2", "atoms": "In12 Ga48 Zn12 O102", "side_Å": 12.82, "film's_density_g/cm³": 5.53}, "¹¹⁵In": {"columns": "the atom (and its neighbours), its shortest and longest bonds in Å, C_Q in MHz in r²SCAN, LAK, HSE06 and semicore r²SCAN, and η in r²SCAN", "rows": ["0 (5 O) 2.03 2.27 -266 -264 -283 -286 0.48", "1 (5 O) 2.04 2.22 -259 -258 -272 -277 0.75", "2 (4 O) 2.07 2.16 200 197 212 222 0.62", "3 (5 O) 2.06 2.25 -224 -222 -239 -244 0.87", "4 (5 O) 2.03 2.35 -300 -300 -316 -320 0.30", "5 (6 O) 2.10 2.31 190 187 199 208 0.95", "6 (5 O) 2.08 2.22 -202 -199 -214 -222 0.79", "7 (5 O) 2.08 2.20 91 88 97 105 0.88", "8 (6 O) 2.09 2.29 -182 -181 -191 -192 0.73", "9 (6 O) 2.06 2.62 -147 -146 -156 -164 0.37", "10 (5 O) 2.03 2.27 -297 -294 -313 -321 0.80", "11 (6 O) 2.08 2.25 154 151 163 162 0.87"], "mean_size_of_C_Q_MHz": {"all": {"r²SCAN": 209, "LAK": 207, "HSE06": 221, "semicore r²SCAN": 227}, "the 7 with 5 O": {"r²SCAN": 234, "LAK": 232, "HSE06": 248, "semicore r²SCAN": 253}, "the 4 with 6 O": {"r²SCAN": 168, "LAK": 166, "HSE06": 177, "semicore r²SCAN": 182}}}, "⁷¹Ga": {"columns": "the atom (and its neighbours), its shortest and longest bonds in Å, C_Q in MHz in r²SCAN, LAK, HSE06 and semicore r²SCAN, and η in r²SCAN", "rows": ["12 (6 O) 1.92 2.04 -6.4 -6.5 -6.7 -7.3 0.76", "13 (4 O) 1.82 1.94 24.0 24.1 25.1 25.9 0.42", "14 (4 O) 1.80 1.87 13.9 13.9 14.5 14.9 0.46", "15 (4 O) 1.85 1.89 -7.9 -8.0 -8.2 -8.8 0.85", "16 (5 O) 1.84 2.00 15.0 15.0 15.5 16.5 0.84", "17 (4 O) 1.81 1.94 -27.5 -27.7 -28.4 -29.6 0.52", "18 (4 O) 1.84 1.89 -15.3 -15.1 -15.7 -17.3 0.40", "19 (5 O) 1.86 2.29 -20.3 -20.5 -21.0 -22.5 0.47", "20 (4 O) 1.81 1.92 19.7 19.9 20.4 21.6 0.39", "21 (4 O) 1.82 1.90 15.5 15.5 16.1 17.0 0.72", "22 (4 O) 1.83 1.95 17.4 17.5 17.7 18.4 0.91", "23 (4 O) 1.81 1.86 -10.1 -10.2 -10.6 -11.1 0.30", "24 (4 O) 1.83 1.89 -5.3 -5.4 -5.5 -5.8 0.47", "25 (4 O) 1.80 2.00 -25.4 -25.6 -26.3 -28.0 0.93", "26 (5 O) 1.84 2.15 -19.9 -20.0 -20.5 -21.9 0.63", "27 (4 O) 1.79 1.87 -15.3 -15.3 -16.1 -15.8 0.91", "28 (4 O) 1.82 1.93 -22.5 -22.6 -23.4 -25.0 0.90", "29 (4 O) 1.80 1.88 14.1 14.2 14.9 15.3 0.90", "30 (4 O) 1.85 1.95 19.7 19.8 20.4 21.5 0.78", "31 (5 O) 1.87 2.09 17.1 17.2 17.6 18.3 0.65", "32 (4 O) 1.81 1.89 -13.9 -13.8 -14.4 -15.0 0.43", "33 (5 O) 1.89 2.01 -17.8 -18.0 -18.5 -20.1 0.49", "34 (5 O) 1.91 2.12 8.1 8.0 8.3 8.7 0.37", "35 (5 O) 1.85 2.12 10.8 11.0 11.2 11.8 0.18", "36 (6 O) 1.87 2.28 14.1 14.3 14.5 15.4 0.90", "37 (5 O) 1.87 2.11 -14.4 -14.5 -15.0 -15.7 0.59", "38 (5 O) 1.83 2.15 18.6 18.7 19.4 19.6 0.83", "39 (5 O) 1.87 2.06 11.0 11.0 11.4 12.0 0.71", "40 (4 O) 1.79 1.86 -17.7 -17.6 -18.4 -19.0 0.97", "41 (5 O) 1.90 1.99 20.9 21.0 21.5 22.6 0.24", "42 (4 O) 1.80 1.93 14.7 14.7 15.2 16.3 0.34", "43 (4 O) 1.80 1.87 16.9 16.7 17.4 18.2 0.29", "44 (5 O) 1.89 2.04 -10.5 -10.5 -10.8 -11.0 0.84", "45 (4 O) 1.83 1.89 13.3 13.4 13.6 14.7 0.35", "46 (4 O) 1.84 1.89 -17.6 -17.6 -18.5 -19.5 0.84", "47 (4 O) 1.83 1.96 22.6 22.8 23.3 24.9 0.21", "48 (5 O) 1.85 2.04 -8.9 -8.9 -9.2 -9.5 0.30", "49 (4 O) 1.82 1.88 14.4 14.4 15.1 15.8 0.33", "50 (6 O) 1.92 2.05 10.6 10.8 10.9 10.6 0.60", "51 (4 O) 1.81 1.85 14.8 14.9 15.4 16.1 0.40", "52 (4 O) 1.83 1.92 -20.4 -20.4 -21.4 -22.5 0.94", "53 (6 O) 1.90 2.16 -21.4 -21.6 -22.1 -22.6 0.68", "54 (4 O) 1.81 1.89 13.4 13.3 13.8 14.2 0.79", "55 (5 O) 1.86 2.16 11.8 12.0 12.2 12.4 0.60", "56 (4 O) 1.83 1.89 25.6 25.5 26.1 27.9 0.52", "57 (4 O) 1.80 1.94 22.8 22.9 23.5 24.9 0.92", "58 (5 O) 1.89 2.00 11.5 11.5 12.0 12.9 0.75", "59 (5 O) 1.87 2.02 -16.7 -16.9 -17.3 -18.3 0.82"], "mean_size_of_C_Q_MHz": {"all": {"r²SCAN": 16.0, "LAK": 16.1, "HSE06": 16.6, "semicore r²SCAN": 17.4}, "the 28 with 4 O": {"r²SCAN": 17.2, "LAK": 17.2, "HSE06": 17.8, "semicore r²SCAN": 18.8}, "the 16 with 5 O": {"r²SCAN": 14.6, "LAK": 14.7, "HSE06": 15.1, "semicore r²SCAN": 15.9}, "the 4 with 6 O": {"r²SCAN": 13.1, "LAK": 13.3, "HSE06": 13.5, "semicore r²SCAN": 14.0}}}, "⁶⁷Zn": {"columns": "the atom (and its neighbours), its shortest and longest bonds in Å, C_Q in MHz in r²SCAN, LAK, HSE06 and semicore r²SCAN, and η in r²SCAN", "rows": ["60 (5 O) 1.90 2.43 -8.0 -8.1 -8.2 -7.9 0.25", "61 (5 O) 1.97 2.12 14.6 14.9 14.7 15.8 0.64", "62 (5 O) 1.95 2.33 -15.4 -15.7 -15.9 -16.0 0.62", "63 (5 O) 1.92 2.17 19.0 19.3 19.0 19.9 0.69", "64 (4 O) 1.88 2.19 47.5 48.4 47.4 49.4 0.46", "65 (4 O) 1.91 2.04 25.2 25.7 25.6 26.6 0.87", "66 (4 O) 1.97 2.02 18.6 19.1 18.9 20.0 0.59", "67 (4 O) 1.99 2.03 17.6 17.9 17.7 18.7 0.56", "68 (5 O) 1.92 2.25 11.8 12.2 12.4 11.6 0.90", "69 (4 O) 1.90 1.98 14.4 14.7 14.7 15.1 0.88", "70 (4 O) 1.92 2.00 -11.7 -11.8 -12.0 -12.9 0.59", "71 (4 O) 1.94 2.08 17.9 18.2 18.3 19.4 0.85"], "mean_size_of_C_Q_MHz": {"all": {"r²SCAN": 18.5, "LAK": 18.8, "HSE06": 18.7, "semicore r²SCAN": 19.4}, "the 7 with 4 O": {"r²SCAN": 21.9, "LAK": 22.2, "HSE06": 22.1, "semicore r²SCAN": 23.1}, "the 5 with 5 O": {"r²SCAN": 13.8, "LAK": 14.0, "HSE06": 14.0, "semicore r²SCAN": 14.2}}}, "¹⁷O": {"columns": "the atom (and its neighbours), its shortest and longest bonds in Å, C_Q in MHz in r²SCAN, LAK, HSE06 and semicore r²SCAN, and η in r²SCAN", "rows": ["72 (Ga3) 1.82 2.16 7.00 6.68 7.14 7.02 0.51", "73 (Ga2Zn) 1.83 1.90 4.80 4.44 4.99 4.82 0.34", "74 (In2Ga) 1.89 2.20 5.20 4.93 5.39 5.21 0.65", "75 (InGa2) 1.83 2.15 4.89 4.47 5.11 4.90 0.14", "76 (Ga2Zn) 1.79 1.95 4.67 4.25 4.88 4.68 0.58", "77 (InGa2) 1.81 2.12 5.30 4.90 5.53 5.32 0.59", "78 (Ga3) 1.85 1.94 5.56 5.14 5.80 5.58 0.22", "79 (InGa2) 1.83 2.14 6.25 5.89 6.43 6.26 0.37", "80 (Ga2Zn) 1.81 1.94 4.81 4.48 5.02 4.82 0.68", "81 (In2Ga) 1.85 2.14 5.24 4.78 5.55 5.24 0.41", "82 (InGa2Zn) 1.93 2.35 -2.05 -1.91 -2.12 -2.05 0.34", "83 (In2Ga) 1.83 2.13 -4.19 -3.90 4.44 -4.19 0.98", "84 (Ga3) 1.84 1.95 5.91 5.61 6.09 5.93 0.59", "85 (Ga3) 1.87 2.03 -4.11 -3.92 -4.20 -4.11 0.95", "86 (InGa2) 1.90 2.14 3.48 3.33 3.59 3.50 0.60", "87 (InGa2) 1.86 2.09 5.12 4.86 5.28 5.13 0.37", "88 (InGa2) 1.87 2.15 5.50 5.19 5.69 5.52 0.61", "89 (InGa2) 1.79 2.18 5.00 4.56 5.25 5.01 0.52", "90 (Ga3) 1.80 2.05 4.99 4.66 5.17 5.01 0.46", "91 (In2Zn2) 2.00 2.25 -3.06 -2.92 -3.23 -3.05 0.80", "92 (InGa2) 1.88 2.11 5.05 4.72 5.27 5.06 0.34", "93 (Ga2Zn) 1.83 2.01 -3.67 -3.52 -3.81 -3.69 0.93", "94 (Ga2Zn) 1.80 1.97 5.16 4.90 5.29 5.17 0.83", "95 (Ga3) 1.87 1.93 5.26 4.87 5.50 5.28 0.53", "96 (In3) 2.03 2.10 6.25 5.76 6.53 6.24 0.20", "97 (In2Ga) 1.93 2.27 4.70 4.35 5.01 4.71 0.80", "98 (Ga3Zn) 1.84 2.29 2.82 2.71 2.95 2.84 0.92", "99 (In2Ga2) 1.89 2.25 1.68 1.65 1.70 1.69 0.73", "100 (Ga2Zn) 1.85 1.94 4.22 3.93 4.40 4.23 0.50", "101 (InGa2Zn) 2.00 2.25 -4.19 -3.98 -4.38 -4.18 0.87", "102 (InGa2) 1.81 2.22 4.54 4.26 4.70 4.56 0.83", "103 (Ga2Zn) 1.82 2.01 4.93 4.68 5.05 4.93 0.37", "104 (Ga2Zn) 1.84 1.99 5.59 5.25 5.77 5.60 0.59", "105 (Ga4) 1.95 2.12 3.14 3.00 3.25 3.14 0.24", "106 (Ga2Zn) 1.82 1.90 5.07 4.79 5.18 5.08 0.71", "107 (Ga2Zn) 1.81 1.92 4.83 4.51 5.02 4.85 0.53", "108 (Ga2Zn) 1.81 2.00 4.72 4.46 4.88 4.73 0.72", "109 (InGa2) 1.83 2.11 -4.52 -4.25 -4.72 -4.52 0.80", "110 (InGa2) 1.82 2.06 4.66 -4.25 4.90 4.67 0.94", "111 (Ga3Zn) 1.86 2.24 1.32 1.25 1.39 1.33 0.33", "112 (Ga3) 1.83 1.97 -4.72 -4.50 -4.89 -4.75 0.81", "113 (In2Ga) 1.83 2.09 5.28 4.79 5.56 5.29 0.33", "114 (InGa2) 1.86 2.06 5.76 5.37 5.98 5.76 0.59", "115 (In2Ga) 1.87 2.08 4.46 4.05 4.74 4.48 0.70", "116 (InGa2) 1.85 2.08 6.69 6.35 6.87 6.70 0.51", "117 (GaZn2) 1.80 1.99 3.65 3.37 3.79 3.65 0.19", "118 (Ga2Zn) 1.83 1.97 5.45 5.05 5.66 5.47 0.26", "119 (InGaZn) 1.88 2.13 2.51 2.34 2.67 2.51 0.40", "120 (Ga2Zn) 1.88 1.91 6.19 5.93 6.30 6.20 0.34", "121 (Ga2Zn2) 1.95 2.02 3.09 3.01 3.15 3.10 0.55", "122 (InGaZn2) 1.87 2.17 -3.53 -3.33 -3.71 -3.54 0.20", "123 (GaZn3) 1.86 2.19 3.67 3.52 3.74 3.66 0.79", "124 (Ga4) 1.93 2.16 -2.89 -2.81 -2.96 -2.89 0.18", "125 (In2GaZn) 2.03 2.21 -3.52 -3.38 -3.68 -3.51 0.58", "126 (Ga3) 1.83 1.96 5.17 4.90 5.32 5.19 0.66", "127 (Ga3) 1.85 1.97 5.55 5.18 5.73 5.56 0.51", "128 (In2GaZn) 1.87 2.31 -2.33 -2.25 2.41 -2.34 0.98", "129 (Ga2Zn2) 1.88 2.07 -2.92 -2.83 -3.06 -2.95 0.73", "130 (Ga3) 1.81 1.94 3.64 3.37 3.79 3.66 0.38", "131 (InGa) 1.80 2.03 5.14 4.68 5.40 5.14 0.52", "132 (InGa2) 1.84 2.25 -5.32 -4.98 -5.51 -5.34 0.72", "133 (In2Ga2) 1.95 2.29 -2.53 -2.55 -2.49 -2.53 0.71", "134 (Ga2Zn2) 1.89 2.33 -3.64 -3.48 -3.80 -3.66 0.81", "135 (InGa3) 1.87 2.62 4.25 4.02 4.40 4.26 0.32", "136 (Ga3) 1.83 2.01 4.70 4.35 4.94 4.72 0.57", "137 (InGa3) 1.94 2.28 1.52 1.39 1.62 1.51 0.09", "138 (Ga3) 1.88 1.96 6.09 5.70 6.30 6.10 0.10", "139 (Ga3) 1.89 1.97 3.47 3.28 3.55 3.47 0.38", "140 (Ga2Zn) 1.85 2.00 3.78 3.52 3.96 3.78 0.06", "141 (InGaZn2) 1.86 2.20 -3.05 -2.92 -3.20 -3.06 0.39", "142 (Ga3) 1.84 1.91 5.62 5.27 5.81 5.64 0.34", "143 (InGa2) 1.82 2.11 3.47 3.22 3.64 3.49 0.60", "144 (Ga2Zn) 1.82 1.98 3.95 3.70 4.04 3.96 0.92", "145 (Ga2Zn) 1.82 1.97 4.96 4.61 5.14 4.97 0.08", "146 (InGa2) 1.85 2.08 5.86 5.49 6.07 5.87 0.46", "147 (In2Ga2) 1.89 2.21 2.04 1.85 2.19 2.05 0.43", "148 (Ga2Zn) 1.84 2.01 5.34 5.08 5.46 5.34 0.63", "149 (Ga3) 1.82 2.11 5.99 5.61 6.18 6.01 0.31", "150 (Ga4) 1.97 2.12 4.12 4.00 4.16 4.13 0.34", "151 (InGa2) 1.83 2.14 5.06 4.75 5.25 5.06 0.55", "152 (Ga2Zn2) 1.93 2.10 -2.64 -2.57 -2.73 -2.66 0.41", "153 (InGa2) 1.87 2.24 4.69 4.39 4.95 4.71 0.31", "154 (InGa2) 1.89 2.22 4.91 4.65 5.07 4.92 0.55", "155 (Ga2Zn) 1.87 2.04 5.78 5.59 5.89 5.80 0.27", "156 (Ga2Zn) 1.83 1.98 -5.80 -5.52 -6.00 -5.82 0.87", "157 (In2Ga) 1.89 2.16 5.26 4.95 5.46 5.27 0.74", "158 (Ga3) 1.81 1.90 5.47 5.14 5.69 5.49 0.31", "159 (Ga3) 1.80 1.93 4.11 3.92 4.23 4.13 0.70", "160 (InGaZn2) 1.84 2.14 3.13 2.97 3.25 3.13 0.72", "161 (Ga3) 1.85 1.93 4.35 3.99 4.58 4.37 0.36", "162 (InGa2) 1.86 2.19 6.49 6.14 6.67 6.50 0.24", "163 (InGa2Zn) 1.94 2.28 2.17 2.06 2.25 2.18 0.08", "164 (Ga3) 1.83 2.15 4.55 4.29 4.69 4.56 0.68", "165 (InGa2) 1.87 2.08 5.59 5.29 5.78 5.61 0.58", "166 (Ga3) 1.86 1.92 5.58 5.30 5.73 5.59 0.32", "167 (InGa2) 1.83 2.14 6.39 6.02 6.61 6.41 0.39", "168 (InGaZn) 1.80 2.20 5.31 4.93 5.51 5.31 0.58", "169 (GaZn2) 1.82 2.02 4.38 4.11 4.53 4.37 0.13", "170 (Ga4) 1.95 2.08 2.43 2.35 2.48 2.44 0.84", "171 (Ga3) 1.85 1.92 3.97 3.74 4.12 3.99 0.28", "172 (InGa2Zn) 1.89 2.43 5.14 4.93 5.27 5.15 0.22", "173 (Ga3Zn) 1.93 2.10 2.64 2.52 2.76 2.66 0.63"], "mean_size_of_C_Q_MHz": {"all": {"r²SCAN": 4.46, "LAK": 4.2, "HSE06": 4.63, "semicore r²SCAN": 4.47}, "the 74 with 3 metals": {"r²SCAN": 5.01, "LAK": 4.69, "HSE06": 5.19, "semicore r²SCAN": 5.02}, "the 27 with 4 metals": {"r²SCAN": 2.95, "LAK": 2.82, "HSE06": 3.05, "semicore r²SCAN": 2.95}}}, "run_times": ["r²SCAN ground state, with core levels and field gradients, in VASP (174 atoms): 726 s on 16 vCPUs (AMD EPYC).", "LAK ground state, with core levels and field gradients, in VASP (174 atoms): 1,434 s on 16 vCPUs (AMD EPYC).", "HSE06 ground state, with core levels and field gradients, in VASP (174 atoms): 3,941 s on 16 vCPUs (AMD EPYC).", "semicore r²SCAN ground state, with core levels and field gradients, in VASP (174 atoms): 4,597 s on 16 vCPUs (AMD EPYC)."]}